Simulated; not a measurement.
{"formula": "Th(SeO3)2", "space_group": "P2_1/c", "property": "infrared spectrum", "method": {"name": "r²SCAN, from the harmonic vibrations at Γ and the Born charges", "program": "dft", "known_error": "In our tests of r²SCAN on 200 measured infrared and Raman lines of 41 crystals, half of the frequencies were within 1.6% and nine in ten within 7%, soft ones worst, but no intensity was compared with a measurement."}, "notes": ["By symmetry, the optical modes are 27Ag + 27Bg, seen in Raman spectra alone; and 26Au + 25Bu, seen in infrared spectra alone.", "Only a few kinds of bond are examined in naming a mode's motion, so it may also stretch others.", "The lines are at their harmonic, transverse frequencies. Stability away from Γ wasn't calculated. Intensities are areas, averaged over directions and for a mole of the formula as it's written. A relative one has the largest as 100, and is null where symmetry forbids the line. Brackets give the direction of the field that is absorbed. Only the main shares of the kinetic energy are given.", "The values leave out spin–orbit coupling.", "The remaining notes are on the crystal's structure and ground state.", "The gap in r²SCAN is typically 20 to 30% too narrow, by our tests."], "caution": "Some of these results are doubtful; see the notes after them.", "structure": {"cell": {"a": 7.206, "b": 10.872, "c": 8.734, "beta": 125.11}, "sites": [["Th", "4e", 0.245, 0.0983, 0.4843], ["Se", "4e", 0.1946, 0.7145, 0.9321], ["Se", "4e", 0.2884, 0.0673, 0.0663], ["O", "4e", 0.0122, 0.6022, 0.916], ["O", "4e", 0.06, 0.7425, 0.208], ["O", "4e", 0.1666, 0.0903, 0.1841], ["O", "4e", 0.3827, 0.6056, 0.9545], ["O", "4e", 0.4083, 0.2085, 0.0987], ["O", "4e", 0.4766, 0.0194, 0.7863]], "relaxed_in": "r²SCAN", "starting_structure": "a calculated one from the Materials Project"}, "values": {"infrared_active_lines": 51, "strongest_line_cm-1": 614, "its_intensity_km_per_mol": 1281, "total_intensity_km_per_mol": 7370, "highest_polar_longitudinal_frequency_cm-1": 877, "lines": [{"frequency_cm-1": 45, "symmetry": "Au (∥ b)", "relative_intensity": 0, "raman_active": false, "kinetic_energy": "Th 51%, Se 31%, O 17%"}, {"frequency_cm-1": 59, "symmetry": "Ag", "relative_intensity": null, "raman_active": true, "kinetic_energy": "Th 41%, Se 36%, O 23%"}, {"frequency_cm-1": 64, "symmetry": "Bg", "relative_intensity": null, "raman_active": true, "kinetic_energy": "Th 60%, Se 28%"}, {"frequency_cm-1": 65, "symmetry": "Ag", "relative_intensity": null, "raman_active": true, "kinetic_energy": "O 53%, Th 26%, Se 21%"}, {"frequency_cm-1": 68, "symmetry": "Au (∥ b)", "relative_intensity": 0, "raman_active": false, "kinetic_energy": "Th 61%, Se 21%, O 18%"}, {"frequency_cm-1": 73, "symmetry": "Bu (⊥ b)", "relative_intensity": 0, "raman_active": false, "kinetic_energy": "Th 42%, Se 36%, O 22%"}, {"frequency_cm-1": 77, "symmetry": "Ag", "relative_intensity": null, "raman_active": true, "kinetic_energy": "Th 39%, O 32%, Se 29%"}, {"frequency_cm-1": 78, "symmetry": "Bg", "relative_intensity": null, "raman_active": true, "kinetic_energy": "O 66%, Se 20%"}, {"frequency_cm-1": 89, "symmetry": "Au (∥ b)", "relative_intensity": 0, "raman_active": false, "kinetic_energy": "Se 55%, O 33%", "motion": "shifts SeO₃ groups"}, {"frequency_cm-1": 89, "symmetry": "Ag", "relative_intensity": null, "raman_active": true, "kinetic_energy": "Th 53%, Se 35%"}, {"frequency_cm-1": 94, "symmetry": "Bg", "relative_intensity": null, "raman_active": true, "kinetic_energy": "Th 48%, Se 34%, O 19%"}, {"frequency_cm-1": 95, "symmetry": "Bg", "relative_intensity": null, "raman_active": true, "kinetic_energy": "Se 38%, O 37%, Th 26%"}, {"frequency_cm-1": 98, "symmetry": "Au (∥ b)", "relative_intensity": 2, "raman_active": false, "kinetic_energy": "O 75%, Se 17%", "motion": "turns SeO₃ groups"}, {"frequency_cm-1": 101, "symmetry": "Bu (⊥ b)", "relative_intensity": 0, "raman_active": false, "kinetic_energy": "O 50%, Se 33%, Th 18%"}, {"frequency_cm-1": 104, "symmetry": "Ag", "relative_intensity": null, "raman_active": true, "kinetic_energy": "O 48%, Se 29%, Th 23%"}, {"frequency_cm-1": 106, "symmetry": "Bu (⊥ b)", "relative_intensity": 4, "raman_active": false, "kinetic_energy": "O 59%, Se 30%", "motion": "shifts SeO₃ groups"}, {"frequency_cm-1": 119, "symmetry": "Au (∥ b)", "relative_intensity": 0, "raman_active": false, "kinetic_energy": "Se 52%, O 45%", "motion": "shifts SeO₃ groups"}, {"frequency_cm-1": 123, "symmetry": "Bu (⊥ b)", "relative_intensity": 3, "raman_active": false, "kinetic_energy": "Se 50%, O 34%, Th 16%", "motion": "shifts SeO₃ groups"}, {"frequency_cm-1": 125, "symmetry": "Ag", "relative_intensity": null, "raman_active": true, "kinetic_energy": "Se 37%, O 36%, Th 27%", "motion": "shifts SeO₃ groups"}, {"frequency_cm-1": 126, "symmetry": "Bg", "relative_intensity": null, "raman_active": true, "kinetic_energy": "Se 39%, O 33%, Th 29%"}, {"frequency_cm-1": 134, "symmetry": "Bg", "relative_intensity": null, "raman_active": true, "kinetic_energy": "Se 43%, O 43%", "motion": "shifts SeO₃ groups"}, {"frequency_cm-1": 136, "symmetry": "Ag", "relative_intensity": null, "raman_active": true, "kinetic_energy": "O 53%, Se 43%", "motion": "shifts SeO₃ groups"}, {"frequency_cm-1": 141, "symmetry": "Au (∥ b)", "relative_intensity": 1, "raman_active": false, "kinetic_energy": "Se 56%, O 32%", "motion": "shifts SeO₃ groups"}, {"frequency_cm-1": 145, "symmetry": "Bu (⊥ b)", "relative_intensity": 3, "raman_active": false, "kinetic_energy": "O 53%, Se 30%, Th 17%"}, {"frequency_cm-1": 147, "symmetry": "Bg", "relative_intensity": null, "raman_active": true, "kinetic_energy": "Se 35%, Th 34%, O 31%"}, {"frequency_cm-1": 151, "symmetry": "Au (∥ b)", "relative_intensity": 2, "raman_active": false, "kinetic_energy": "Se 37%, O 35%, Th 28%"}, {"frequency_cm-1": 152, "symmetry": "Ag", "relative_intensity": null, "raman_active": true, "kinetic_energy": "O 50%, Se 36%"}, {"frequency_cm-1": 153, "symmetry": "Bu (⊥ b)", "relative_intensity": 0, "raman_active": false, "kinetic_energy": "O 59%, Se 33%"}, {"frequency_cm-1": 161, "symmetry": "Bg", "relative_intensity": null, "raman_active": true, "kinetic_energy": "Se 46%, O 33%, Th 21%"}, {"frequency_cm-1": 161, "symmetry": "Bu (⊥ b)", "relative_intensity": 6, "raman_active": false, "kinetic_energy": "Se 43%, O 38%, Th 19%", "motion": "shifts SeO₃ groups"}, {"frequency_cm-1": 167, "symmetry": "Bg", "relative_intensity": null, "raman_active": true, "kinetic_energy": "Se 53%, O 36%", "motion": "shifts SeO₃ groups"}, {"frequency_cm-1": 168, "symmetry": "Au (∥ b)", "relative_intensity": 11, "raman_active": false, "kinetic_energy": "Se 41%, O 32%, Th 27%", "motion": "shifts SeO₃ groups"}, {"frequency_cm-1": 175, "symmetry": "Ag", "relative_intensity": null, "raman_active": true, "kinetic_energy": "O 39%, Th 37%, Se 23%"}, {"frequency_cm-1": 181, "symmetry": "Ag", "relative_intensity": null, "raman_active": true, "kinetic_energy": "Se 52%, O 44%", "motion": "shifts SeO₃ groups"}, {"frequency_cm-1": 184, "symmetry": "Bg", "relative_intensity": null, "raman_active": true, "kinetic_energy": "O 56%, Se 22%, Th 22%"}, {"frequency_cm-1": 192, "symmetry": "Bu (⊥ b)", "relative_intensity": 3, "raman_active": false, "kinetic_energy": "O 48%, Th 28%, Se 24%"}, {"frequency_cm-1": 198, "symmetry": "Au (∥ b)", "relative_intensity": 9, "raman_active": false, "kinetic_energy": "O 79%", "motion": "turns SeO₃ groups"}, {"frequency_cm-1": 202, "symmetry": "Ag", "relative_intensity": null, "raman_active": true, "kinetic_energy": "Se 51%, O 46%"}, {"frequency_cm-1": 209, "symmetry": "Au (∥ b)", "relative_intensity": 2, "raman_active": false, "kinetic_energy": "O 89%", "motion": "turns SeO₃ groups"}, {"frequency_cm-1": 209, "symmetry": "Bg", "relative_intensity": null, "raman_active": true, "kinetic_energy": "O 74%, Se 23%", "motion": "turns SeO₃ groups"}, {"frequency_cm-1": 212, "symmetry": "Ag", "relative_intensity": null, "raman_active": true, "kinetic_energy": "O 62%, Se 25%"}, {"frequency_cm-1": 213, "symmetry": "Bu (⊥ b)", "relative_intensity": 2, "raman_active": false, "kinetic_energy": "O 80%, Se 18%", "motion": "turns SeO₃ groups"}, {"frequency_cm-1": 215, "symmetry": "Bu (⊥ b)", "relative_intensity": 2, "raman_active": false, "kinetic_energy": "O 52%, Se 34%"}, {"frequency_cm-1": 220, "symmetry": "Bu (⊥ b)", "relative_intensity": 27, "raman_active": false, "kinetic_energy": "O 58%, Th 25%, Se 17%"}, {"frequency_cm-1": 221, "symmetry": "Bg", "relative_intensity": null, "raman_active": true, "kinetic_energy": "O 79%, Se 17%", "motion": "turns SeO₃ groups"}, {"frequency_cm-1": 221, "symmetry": "Au (∥ b)", "relative_intensity": 0, "raman_active": false, "kinetic_energy": "Se 39%, O 31%, Th 29%"}, {"frequency_cm-1": 227, "symmetry": "Au (∥ b)", "relative_intensity": 9, "raman_active": false, "kinetic_energy": "O 91%", "motion": "turns SeO₃ groups"}, {"frequency_cm-1": 233, "symmetry": "Ag", "relative_intensity": null, "raman_active": true, "kinetic_energy": "O 93%", "motion": "turns SeO₃ groups"}, {"frequency_cm-1": 240, "symmetry": "Bg", "relative_intensity": null, "raman_active": true, "kinetic_energy": "O 70%, Se 27%"}, {"frequency_cm-1": 253, "symmetry": "Au (∥ b)", "relative_intensity": 1, "raman_active": false, "kinetic_energy": "O 89%", "motion": "turns SeO₃ groups"}, {"frequency_cm-1": 257, "symmetry": "Bu (⊥ b)", "relative_intensity": 10, "raman_active": false, "kinetic_energy": "O 86%", "motion": "turns SeO₃ groups"}, {"frequency_cm-1": 262, "symmetry": "Ag", "relative_intensity": null, "raman_active": true, "kinetic_energy": "O 86%", "motion": "turns SeO₃ groups"}, {"frequency_cm-1": 262, "symmetry": "Bg", "relative_intensity": null, "raman_active": true, "kinetic_energy": "O 82%", "motion": "turns SeO₃ groups"}, {"frequency_cm-1": 287, "symmetry": "Au (∥ b)", "relative_intensity": 2, "raman_active": false, "kinetic_energy": "O 92%", "motion": "turns SeO₃ groups"}, {"frequency_cm-1": 289, "symmetry": "Bu (⊥ b)", "relative_intensity": 5, "raman_active": false, "kinetic_energy": "O 90%", "motion": "turns SeO₃ groups"}, {"frequency_cm-1": 291, "symmetry": "Ag", "relative_intensity": null, "raman_active": true, "kinetic_energy": "O 94%", "motion": "turns SeO₃ groups"}, {"frequency_cm-1": 292, "symmetry": "Bg", "relative_intensity": null, "raman_active": true, "kinetic_energy": "O 93%", "motion": "turns SeO₃ groups"}, {"frequency_cm-1": 335, "symmetry": "Au (∥ b)", "relative_intensity": 6, "raman_active": false, "kinetic_energy": "O 89%", "motion": "bends SeO₃ groups"}, {"frequency_cm-1": 338, "symmetry": "Ag", "relative_intensity": null, "raman_active": true, "kinetic_energy": "O 87%", "motion": "bends SeO₃ groups"}, {"frequency_cm-1": 348, "symmetry": "Bu (⊥ b)", "relative_intensity": 8, "raman_active": false, "kinetic_energy": "O 87%", "motion": "bends SeO₃ groups"}, {"frequency_cm-1": 352, "symmetry": "Bg", "relative_intensity": null, "raman_active": true, "kinetic_energy": "O 90%", "motion": "bends SeO₃ groups"}, {"frequency_cm-1": 356, "symmetry": "Bu (⊥ b)", "relative_intensity": 9, "raman_active": false, "kinetic_energy": "O 92%", "motion": "bends SeO₃ groups"}, {"frequency_cm-1": 359, "symmetry": "Bg", "relative_intensity": null, "raman_active": true, "kinetic_energy": "O 89%", "motion": "bends SeO₃ groups"}, {"frequency_cm-1": 361, "symmetry": "Au (∥ b)", "relative_intensity": 0, "raman_active": false, "kinetic_energy": "O 91%", "motion": "bends SeO₃ groups"}, {"frequency_cm-1": 366, "symmetry": "Ag", "relative_intensity": null, "raman_active": true, "kinetic_energy": "O 90%", "motion": "bends SeO₃ groups"}, {"frequency_cm-1": 374, "symmetry": "Au (∥ b)", "relative_intensity": 5, "raman_active": false, "kinetic_energy": "O 86%", "motion": "bends SeO₃ groups"}, {"frequency_cm-1": 379, "symmetry": "Bu (⊥ b)", "relative_intensity": 10, "raman_active": false, "kinetic_energy": "O 87%", "motion": "bends SeO₃ groups"}, {"frequency_cm-1": 390, "symmetry": "Ag", "relative_intensity": null, "raman_active": true, "kinetic_energy": "O 87%", "motion": "bends SeO₃ groups"}, {"frequency_cm-1": 392, "symmetry": "Bg", "relative_intensity": null, "raman_active": true, "kinetic_energy": "O 90%", "motion": "bends SeO₃ groups"}, {"frequency_cm-1": 412, "symmetry": "Bg", "relative_intensity": null, "raman_active": true, "kinetic_energy": "O 82%, Se 17%", "motion": "bends SeO₃ groups"}, {"frequency_cm-1": 413, "symmetry": "Bu (⊥ b)", "relative_intensity": 10, "raman_active": false, "kinetic_energy": "O 85%", "motion": "bends SeO₃ groups"}, {"frequency_cm-1": 413, "symmetry": "Ag", "relative_intensity": null, "raman_active": true, "kinetic_energy": "O 84%, Se 16%", "motion": "bends SeO₃ groups"}, {"frequency_cm-1": 420, "symmetry": "Au (∥ b)", "relative_intensity": 2, "raman_active": false, "kinetic_energy": "O 80%, Se 20%", "motion": "bends SeO₃ groups"}, {"frequency_cm-1": 439, "symmetry": "Ag", "relative_intensity": null, "raman_active": true, "kinetic_energy": "O 82%, Se 17%", "motion": "bends SeO₃ groups"}, {"frequency_cm-1": 441, "symmetry": "Au (∥ b)", "relative_intensity": 0, "raman_active": false, "kinetic_energy": "O 81%, Se 17%", "motion": "bends SeO₃ groups"}, {"frequency_cm-1": 442, "symmetry": "Bu (⊥ b)", "relative_intensity": 9, "raman_active": false, "kinetic_energy": "O 82%, Se 18%", "motion": "bends SeO₃ groups"}, {"frequency_cm-1": 445, "symmetry": "Bg", "relative_intensity": null, "raman_active": true, "kinetic_energy": "O 84%, Se 16%", "motion": "bends SeO₃ groups"}, {"frequency_cm-1": 486, "symmetry": "Ag", "relative_intensity": null, "raman_active": true, "kinetic_energy": "O 85%", "motion": "bends SeO₃ groups"}, {"frequency_cm-1": 491, "symmetry": "Au (∥ b)", "relative_intensity": 39, "raman_active": false, "kinetic_energy": "O 80%, Se 20%", "motion": "bends SeO₃ groups"}, {"frequency_cm-1": 496, "symmetry": "Bg", "relative_intensity": null, "raman_active": true, "kinetic_energy": "O 85%", "motion": "bends SeO₃ groups"}, {"frequency_cm-1": 502, "symmetry": "Bu (⊥ b)", "relative_intensity": 2, "raman_active": false, "kinetic_energy": "O 85%", "motion": "bends SeO₃ groups"}, {"frequency_cm-1": 614, "symmetry": "Bu (⊥ b)", "relative_intensity": 100, "raman_active": false, "kinetic_energy": "O 83%, Se 17%", "motion": "stretches Se–O antisymmetrically"}, {"frequency_cm-1": 616, "symmetry": "Au (∥ b)", "relative_intensity": 3, "raman_active": false, "kinetic_energy": "O 82%, Se 18%", "motion": "stretches Se–O antisymmetrically"}, {"frequency_cm-1": 656, "symmetry": "Ag", "relative_intensity": null, "raman_active": true, "kinetic_energy": "O 84%, Se 16%", "motion": "stretches Se–O antisymmetrically"}, {"frequency_cm-1": 656, "symmetry": "Bg", "relative_intensity": null, "raman_active": true, "kinetic_energy": "O 83%, Se 17%", "motion": "stretches Se–O antisymmetrically"}, {"frequency_cm-1": 669, "symmetry": "Bu (⊥ b)", "relative_intensity": 43, "raman_active": false, "kinetic_energy": "O 82%, Se 18%", "motion": "stretches Se–O antisymmetrically"}, {"frequency_cm-1": 669, "symmetry": "Ag", "relative_intensity": null, "raman_active": true, "kinetic_energy": "O 82%, Se 18%", "motion": "stretches Se–O antisymmetrically"}, {"frequency_cm-1": 675, "symmetry": "Au (∥ b)", "relative_intensity": 97, "raman_active": false, "kinetic_energy": "O 82%, Se 18%", "motion": "stretches Se–O antisymmetrically"}, {"frequency_cm-1": 677, "symmetry": "Bg", "relative_intensity": null, "raman_active": true, "kinetic_energy": "O 81%, Se 18%", "motion": "stretches Se–O antisymmetrically"}, {"frequency_cm-1": 678, "symmetry": "Ag", "relative_intensity": null, "raman_active": true, "kinetic_energy": "O 82%, Se 18%", "motion": "stretches Se–O antisymmetrically"}, {"frequency_cm-1": 685, "symmetry": "Au (∥ b)", "relative_intensity": 0, "raman_active": false, "kinetic_energy": "O 83%, Se 17%", "motion": "stretches Se–O antisymmetrically"}, {"frequency_cm-1": 700, "symmetry": "Bg", "relative_intensity": null, "raman_active": true, "kinetic_energy": "O 85%, Se 15%", "motion": "stretches Se–O antisymmetrically"}, {"frequency_cm-1": 707, "symmetry": "Bu (⊥ b)", "relative_intensity": 58, "raman_active": false, "kinetic_energy": "O 84%, Se 16%", "motion": "stretches Se–O antisymmetrically"}, {"frequency_cm-1": 728, "symmetry": "Ag", "relative_intensity": null, "raman_active": true, "kinetic_energy": "O 83%, Se 16%", "motion": "stretches Se–O antisymmetrically"}, {"frequency_cm-1": 769, "symmetry": "Bu (⊥ b)", "relative_intensity": 19, "raman_active": false, "kinetic_energy": "O 84%, Se 16%", "motion": "stretches Se–O antisymmetrically"}, {"frequency_cm-1": 771, "symmetry": "Au (∥ b)", "relative_intensity": 15, "raman_active": false, "kinetic_energy": "O 88%", "motion": "stretches Se–O antisymmetrically"}, {"frequency_cm-1": 827, "symmetry": "Bg", "relative_intensity": null, "raman_active": true, "kinetic_energy": "O 91%", "motion": "stretches Se–O"}, {"frequency_cm-1": 827, "symmetry": "Au (∥ b)", "relative_intensity": 2, "raman_active": false, "kinetic_energy": "O 91%", "motion": "stretches Se–O symmetrically"}, {"frequency_cm-1": 827, "symmetry": "Bu (⊥ b)", "relative_intensity": 12, "raman_active": false, "kinetic_energy": "O 91%", "motion": "stretches Se–O symmetrically"}, {"frequency_cm-1": 830, "symmetry": "Ag", "relative_intensity": null, "raman_active": true, "kinetic_energy": "O 91%", "motion": "stretches Se–O symmetrically"}, {"frequency_cm-1": 835, "symmetry": "Bu (⊥ b)", "relative_intensity": 16, "raman_active": false, "kinetic_energy": "O 91%", "motion": "stretches Se–O"}, {"frequency_cm-1": 838, "symmetry": "Bg", "relative_intensity": null, "raman_active": true, "kinetic_energy": "O 90%", "motion": "stretches Se–O"}, {"frequency_cm-1": 840, "symmetry": "Au (∥ b)", "relative_intensity": 3, "raman_active": false, "kinetic_energy": "O 89%", "motion": "stretches Se–O"}, {"frequency_cm-1": 853, "symmetry": "Ag", "relative_intensity": null, "raman_active": true, "kinetic_energy": "O 92%", "motion": "stretches Se–O symmetrically"}, {"frequency_cm-1": 858, "symmetry": "Bg", "relative_intensity": null, "raman_active": true, "kinetic_energy": "O 86%", "motion": "stretches Se–O"}]}, "ground_state": {"method": "r²SCAN", "program": "dft", "energy_above_hull_meV_per_atom": 0, "magnetic_order": "none"}, "notes_on_the_results": {"notes": ["The second strongest line, at 675 cm⁻¹, is 97% as strong as the strongest, so a small error could make them change places.", "The Born charges, as means over directions and each element's atoms, are 5.95 for Th, 3.04 for Se and −2.01 for O. A line's dipole needn't follow from the mean Born charges, since their principal values run from 1.91 to 4.07 for Se and from −3.98 to −0.78 for O."]}, "run_times": {"this_property": ["r²SCAN DFPT Γ-point phonons, permittivity and Born charges with their ground state (36 atoms, 20 k-points, further k-points of its own for the field's response): 5.7 min on 16 vCPUs (Intel Xeon)."]}}